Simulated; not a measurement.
{"material": "amorphous SiO₂/largely crystalline HfO₂ with an oxide layer of 75% Sc and 25% Al", "family": "dipole layers between amorphous silica and largely crystalline hafnia", "design": {"dopant": "Sc", "codopant": "Al", "share": 25}, "added_cations_1e14_per_cm2": {"Al": 1.81, "Sc": 5.44}, "method": "Learned potentials made this structure. NEP89 quenched the two films, and PET-MAD relaxed them, and then, with every mass set to 25 u, melted the middle of the stack at 5000 K, held it at 3200 K for 4.5 ps, cooled it to 1400 K in 9 ps and then to 100 K, and relaxed it. r²SCAN at 500 eV (PAW, Γ point, dipole correction) then relaxed it for up to 12 steps, towards 0.12 eV/Å. Atoms tagged 0 stayed where the potentials put them, and those tagged 2 moved as one body. The undoped stacks' and crystalline oxides' values were calculated beforehand in the DFT code, with the same PAW files. A threshold shift is the vacuum step of a blank, which is the same stack with a layer of HfO₂, less this stack's.", "check_against_measurements": "This method missed its check: for six elements, differences between mean shifts were 0.32 V off, where 0.25 was allowed and predicting no change gives 0.44. That supports a large change's direction, and not its size. The other quantities are unchecked. Measured with Al alone, in other stacks: +40 mV for each 10¹⁴/cm² (Suarez-Segovia et al., IEEE Electron Device Letters), and +0.12 V for 0.56 nm of its oxide (Zheng et al., IEEE Transactions on Electron Devices, 2022). Measured with Sc alone, in other stacks: −0.05 V for a whole film of its oxide, with fixed charge taken out (Adachi et al., ECS Transactions 11(4), 157, 2007).", "limits": "There is no silicon channel, gate metal or fixed charge, and the layer was put at the interface by hand. The potentials have no explicit long-range electrostatics. PET-MAD's energies favour large dipoles more than r²SCAN's do, so it probably exaggerates differences between layers. The slab's free faces can set its gap. The melt's height is fixed by an assumed volume for each oxide, which the added thickness mostly repeats.", "note": "This is one small glass. Its step scatters from glass to glass by 0.6 to 1.2 V, depending on the layer, so only the mean of many is a prediction. A state's shares are as the DFT code divides it among the atoms, and another division would give other shares.", "zero_of_the_shifts": "The blank only adds HfO₂ to HfO₂, which should shift nothing, yet its vacuum step lies 0.26 ± 0.05 V from that of the stack with no layer, for an unknown cause. So the zero of these shifts is unsure by about that much, and those from the blank were mostly more negative than the measured ones. This layer's mean shift is negative from the blank and positive from the stack with no layer, so the calculation doesn't show which way it moves a threshold.", "threshold_shift_of_all_cells_V": {"mean": -0.063, "standard_error": 0.067, "cells": 127, "mean_from_the_stack_with_no_layer": 0.198}, "r2SCAN": {"vacuum_step_hafnia_less_silica_eV": -2.186, "slab_gap_eV": 3.945, "highest_filled_state_shares": {"O": 0.95, "Si": 0.03, "Hf": 0.0, "Sc": 0.02, "Al": 0.0}, "lowest_empty_state_shares": {"O": 0.4, "Si": 0.0, "Hf": 0.6, "Sc": 0.0, "Al": 0.0}, "threshold_shift_V": 0.764, "largest_force_left_eV_per_angstrom": 1.298, "dopants": {"Al": {"effective_coordination_number": 4.03, "oxygen_bond_angstrom": 1.77, "share_of_its_oxygens_on_Si": 0.43, "share_of_its_oxygens_on_Hf": 0.29}, "Sc": {"effective_coordination_number": 4.41, "oxygen_bond_angstrom": 2.038, "share_of_its_oxygens_on_Si": 0.55, "share_of_its_oxygens_on_Hf": 0.3}}, "Si_O_Si_bridges": 41, "oxygens_on_one_Si": 14, "O_O_bonds": 0}, "structure_from_the_learned_potentials": {"cell_angstrom": [10.5, 10.5, 28.0], "elements": "O O Si O O O O O O Si Si O Si Si Si O O O Si O O O Si O O O Si Si O O Si O O O Si O Si O O Si O O O O O Si O Si O Si Si O O Si Si Si O O O O O Si O O O O Si Si O O O O Hf Hf O Hf O O Hf O Hf O O Hf Hf O Hf O Hf O O O O O O Hf O O O O O Hf O Hf O O Hf Hf O O Hf O O O O O O O O O Hf O O O O Hf O O Hf Hf Hf O O Hf O Hf Hf O O O O O Hf O O O O O O O O O Sc O Al Sc Sc Sc O Al O O Sc Sc", "tags": "10000100011111010100010000011110100100011101110110011100100100010010101011121212111122212122221111112211112121212221212212112212111122222222112211111111111111111111", "positions_angstrom": [[5.351, 4.227, 10.028], [2.27, 1.735, 8.226], [4.449, 5.534, 6.028], [8.019, 7.15, 5.035], [8.524, 3.012, 6.26], [0.718, 4.595, 10.287], [5.318, 6.712, 5.287], [0.569, 9.319, 8.475], [6.514, 10.289, 7.526], [2.816, 0.755, 9.443], [5.265, 7.14, 12.96], [5.873, 8.486, 9.561], [8.008, 2.198, 11.634], [5.372, 9.373, 15.872], [6.81, 8.898, 8.343], [9.042, 6.676, 13.013], [5.598, 1.404, 5.662], [8.335, 9.057, 8.962], [6.651, 0.181, 5.927], [6.735, 7.722, 7.233], [9.37, 0.597, 7.679], [4.341, 9.481, 14.688], [8.494, 4.187, 7.372], [1.124, 5.967, 8.151], [9.398, 8.479, 6.726], [2.342, 7.92, 7.004], [1.857, 1.486, 6.638], [9.632, 4.447, 9.98], [4.161, 1.296, 10.217], [2.771, 0.977, 15.166], [9.111, 7.295, 11.495], [7.057, 4.287, 8.073], [3.514, 4.507, 12.457], [2.818, 5.676, 5.934], [5.484, 4.293, 8.417], [4.368, 0.892, 12.825], [4.62, 2.615, 6.16], [8.17, 0.663, 5.491], [8.886, 5.684, 6.956], [6.342, 8.89, 11.055], [10.303, 8.459, 11.59], [5.248, 8.558, 12.161], [1.88, 10.378, 6.406], [3.676, 7.098, 13.292], [8.787, 3.566, 11.074], [1.708, 5.785, 9.699], [4.791, 5.529, 7.623], [3.45, 0.112, 13.933], [6.308, 10.486, 11.103], [1.972, 9.331, 7.639], [1.638, 6.504, 6.684], [9.163, 6.062, 10.357], [8.827, 0.988, 10.963], [4.346, 4.971, 11.114], [9.27, 1.555, 6.356], [6.573, 7.714, 5.613], [1.761, 7.207, 10.427], [0.367, 1.914, 6.079], [4.869, 4.063, 5.428], [6.364, 2.336, 11.554], [4.868, 2.918, 7.762], [9.285, 6.987, 6.074], [3.149, 9.836, 8.631], [7.73, 8.166, 11.428], [9.59, 3.572, 8.4], [6.321, 9.27, 5.141], [5.232, 1.152, 11.435], [9.541, 9.507, 7.982], [1.662, 0.485, 10.518], [3.066, 2.214, 5.841], [3.207, 5.254, 9.956], [0.346, 6.641, 5.683], [4.695, 4.084, 18.825], [8.29, 4.291, 18.925], [10.114, 0.24, 19.281], [3.044, 0.556, 21.427], [6.492, 0.254, 19.266], [8.293, 9.648, 20.949], [4.8, 9.322, 18.873], [6.542, 7.242, 22.962], [10.176, 1.378, 17.553], [0.122, 4.379, 14.377], [9.998, 5.526, 19.317], [6.417, 1.561, 17.533], [10.043, 5.803, 21.439], [3.039, 4.429, 22.912], [8.297, 3.139, 22.535], [1.316, 7.852, 17.18], [4.795, 8.39, 22.533], [4.862, 5.563, 17.466], [1.295, 6.92, 21.146], [4.792, 1.674, 21.142], [4.794, 6.922, 21.144], [3.041, 9.68, 22.895], [9.775, 6.881, 15.46], [8.285, 9.403, 18.798], [1.218, 0.032, 17.176], [1.319, 6.428, 13.259], [7.156, 2.149, 15.888], [8.151, 8.025, 17.144], [10.042, 7.242, 22.961], [3.044, 5.803, 21.439], [3.099, 0.23, 19.093], [1.271, 4.05, 18.842], [5.148, 8.091, 16.858], [9.815, 2.987, 18.726], [6.542, 5.806, 21.436], [2.969, 1.49, 17.389], [10.047, 1.989, 22.955], [10.017, 8.254, 18.915], [8.294, 8.393, 22.534], [4.659, 2.605, 17.287], [8.298, 4.398, 20.956], [1.298, 1.673, 21.137], [1.289, 9.645, 20.948], [6.651, 3.064, 18.833], [6.546, 9.685, 22.905], [6.517, 8.206, 19.104], [4.799, 9.646, 20.949], [10.048, 4.432, 22.913], [1.366, 9.221, 18.744], [3.043, 1.986, 22.962], [6.566, 5.544, 19.373], [1.336, 2.612, 17.291], [4.789, 4.396, 20.956], [4.793, 3.139, 22.537], [1.111, 5.362, 17.366], [6.544, 4.432, 22.907], [2.868, 6.442, 17.239], [6.558, 6.719, 17.704], [10.026, 6.766, 17.461], [2.966, 5.426, 19.185], [8.292, 6.922, 21.144], [10.045, 0.554, 21.429], [6.543, 1.992, 22.958], [1.294, 8.389, 22.533], [6.543, 0.556, 21.43], [3.046, 7.24, 22.965], [10.043, 9.683, 22.904], [8.295, 1.673, 21.142], [3.193, 8.154, 18.793], [3.001, 2.921, 19.06], [1.296, 3.138, 22.535], [1.294, 4.394, 20.954], [8.321, 0.404, 17.402], [6.362, 7.156, 14.145], [2.992, 5.684, 15.47], [5.437, 6.036, 11.751], [4.945, 0.02, 17.062], [6.847, 9.662, 15.323], [2.205, 9.691, 13.357], [0.458, 1.066, 13.068], [8.1, 0.753, 14.908], [8.195, 5.482, 17.337], [2.853, 5.598, 13.736], [8.194, 7.989, 14.74], [0.706, 10.451, 14.685], [10.489, 0.058, 11.393], [9.98, 1.507, 15.499], [10.324, 6.013, 14.044], [9.387, 9.592, 14.474], [8.283, 2.101, 13.267], [10.132, 2.693, 13.825], [1.933, 7.95, 12.182]]}, "structure_after_r2SCAN": {"cell_angstrom": [10.5, 10.5, 28.0], "elements": "O O Si O O O O O O Si Si O Si Si Si O O O Si O O O Si O O O Si Si O O Si O O O Si O Si O O Si O O O O O Si O Si O Si Si O O Si Si Si O O O O O Si O O O O Si Si O O O O Hf Hf O Hf O O Hf O Hf O O Hf Hf O Hf O Hf O O O O O O Hf O O O O O Hf O Hf O O Hf Hf O O Hf O O O O O O O O O Hf O O O O Hf O O Hf Hf Hf O O Hf O Hf Hf O O O O O Hf O O O O O O O O O Sc O Al Sc Sc Sc O Al O O Sc Sc", "tags": "10000100011111010100010000011110100100011101110110011100100100010010101011121212111122212122221111112211112121212221212212112212111122222222112211111111111111111111", "positions_angstrom": [[5.311, 4.079, 9.992], [2.27, 1.735, 8.226], [4.449, 5.534, 6.028], [8.019, 7.15, 5.035], [8.524, 3.012, 6.26], [0.662, 4.589, 10.3], [5.318, 6.712, 5.287], [0.569, 9.319, 8.475], [6.514, 10.289, 7.526], [2.798, 0.736, 9.438], [4.94, 6.805, 12.87], [5.781, 8.575, 9.509], [7.984, 2.114, 11.538], [5.205, 8.53, 15.415], [6.81, 8.898, 8.343], [8.818, 6.326, 12.77], [5.598, 1.404, 5.662], [8.339, 9.039, 8.977], [6.651, 0.181, 5.927], [6.735, 7.722, 7.233], [9.37, 0.597, 7.679], [4.157, 9.05, 14.324], [8.494, 4.187, 7.372], [1.124, 5.967, 8.151], [9.398, 8.479, 6.726], [2.342, 7.92, 7.004], [1.857, 1.486, 6.638], [9.592, 4.386, 9.928], [4.182, 1.164, 10.228], [2.544, 0.506, 15.014], [8.931, 7.136, 11.337], [7.057, 4.287, 8.073], [3.308, 4.073, 12.229], [2.818, 5.676, 5.934], [5.484, 4.293, 8.417], [4.225, 0.785, 12.842], [4.62, 2.615, 6.16], [8.17, 0.663, 5.491], [8.886, 5.684, 6.956], [6.121, 8.685, 11.071], [10.09, 8.3, 11.44], [4.906, 8.118, 11.916], [1.88, 10.378, 6.406], [3.371, 6.613, 13.146], [8.717, 3.497, 10.997], [1.676, 5.733, 9.66], [4.791, 5.529, 7.623], [3.305, -0.198, 13.758], [6.188, 10.224, 11.496], [1.972, 9.331, 7.639], [1.638, 6.504, 6.684], [9.036, 5.973, 10.154], [8.738, 0.895, 10.806], [4.242, 4.696, 11.059], [9.27, 1.555, 6.356], [6.573, 7.714, 5.613], [1.708, 7.204, 10.272], [0.367, 1.914, 6.079], [4.869, 4.063, 5.428], [6.331, 2.161, 11.519], [4.868, 2.918, 7.762], [9.285, 6.987, 6.074], [3.149, 9.836, 8.631], [7.498, 7.93, 11.388], [9.59, 3.572, 8.4], [6.321, 9.27, 5.141], [5.171, 1.006, 11.496], [9.541, 9.507, 7.982], [1.622, 0.498, 10.489], [3.066, 2.214, 5.841], [3.185, 5.213, 9.914], [0.346, 6.641, 5.683], [4.459, 3.154, 18.442], [7.972, 3.329, 18.537], [9.902, -0.746, 18.947], [2.743, -0.463, 21.053], [6.169, -0.724, 18.897], [7.993, 8.629, 20.574], [4.517, 8.391, 18.452], [6.242, 6.224, 22.587], [9.906, 0.471, 17.295], [0.426, 3.973, 13.6], [9.696, 4.572, 18.945], [6.163, 0.575, 17.109], [9.743, 4.785, 21.064], [2.739, 3.411, 22.538], [7.996, 2.12, 22.16], [0.976, 6.938, 16.834], [4.494, 7.372, 22.158], [4.556, 4.681, 17.096], [0.994, 5.901, 20.772], [4.492, 0.656, 20.767], [4.493, 5.903, 20.769], [2.741, 8.661, 22.521], [9.437, 5.961, 15.127], [7.979, 8.454, 18.443], [0.944, -0.866, 16.778], [1.032, 6.29, 13.09], [7.037, 1.441, 15.651], [7.853, 7.169, 16.752], [9.741, 6.223, 22.587], [2.743, 4.784, 21.064], [2.792, -0.739, 18.781], [0.989, 3.132, 18.492], [4.929, 7.284, 16.48], [9.534, 2.061, 18.446], [6.242, 4.787, 21.061], [2.744, 0.607, 17.124], [9.747, 0.971, 22.58], [9.697, 7.304, 18.563], [7.993, 7.375, 22.159], [4.43, 1.728, 16.929], [7.998, 3.379, 20.581], [0.997, 0.655, 20.762], [0.988, 8.627, 20.574], [6.385, 2.068, 18.467], [6.245, 8.667, 22.53], [6.226, 7.226, 18.732], [4.498, 8.628, 20.575], [9.748, 3.413, 22.538], [1.061, 8.299, 18.363], [2.743, 0.967, 22.587], [6.257, 4.571, 18.976], [1.069, 1.698, 17.03], [4.489, 3.377, 20.581], [4.492, 2.12, 22.162], [0.8, 4.426, 16.982], [6.244, 3.414, 22.532], [2.547, 5.566, 16.931], [6.249, 5.802, 17.305], [9.732, 5.822, 17.125], [2.667, 4.482, 18.836], [7.992, 5.904, 20.77], [9.745, -0.464, 21.054], [6.243, 0.974, 22.583], [0.993, 7.371, 22.158], [6.243, -0.462, 21.055], [2.746, 6.221, 22.59], [9.742, 8.665, 22.529], [7.994, 0.655, 20.767], [2.901, 7.221, 18.381], [2.767, 2.007, 18.732], [0.996, 2.12, 22.16], [0.993, 3.376, 20.579], [8.075, -0.447, 17.208], [5.919, 7.045, 14.168], [2.673, 5.028, 15.131], [5.358, 5.614, 11.873], [4.604, -0.868, 16.723], [6.653, 9.208, 15.183], [2.063, 9.486, 13.065], [0.124, 0.601, 12.941], [7.92, 0.249, 14.462], [7.888, 4.575, 16.974], [2.376, 5.05, 13.422], [8.035, 7.415, 14.576], [0.489, 9.848, 14.467], [10.365, -0.146, 11.106], [9.733, 0.884, 15.304], [10.128, 5.496, 13.619], [9.188, 8.988, 14.332], [8.304, 1.968, 13.158], [10.175, 2.268, 13.802], [1.867, 7.722, 12.091]]}, "run_times": ["melt and quench of 2 cells with the learned potential PET-MAD, 64 runs (164 atoms): 2,057 to 5,938 s each on 4 vCPUs (AMD EPYC, Intel Xeon).", "r²SCAN relaxation, 128 runs (164 atoms): 103 to 852 s each on 16 vCPUs (AMD EPYC, Intel Xeon).", "HSE06 single point, 4 runs (164 atoms): 403 to 654 s each on 16 vCPUs (AMD EPYC)."]}